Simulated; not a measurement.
{"property": "core-level binding energies and their shifts (XPS)", "surface": "α-cristobalite SiO₂(101) with 4.9 single silanols per nm²", "species": "What this step leaves on the surface.", "step": "First ligand exchange, on α-cristobalite SiO₂(101) with 4.9 single silanols per nm²: Ru(EtCp)(dmpd) binds at O–H and loses dmpd as Hdmpd", "equation": "O–H* + Ru(EtCp)(dmpd) → O–Ru(EtCp)* + Hdmpd", "notation": "A star marks what is bound to the surface. EtCp is ethylcyclopentadienyl and dmpd is 2,4-dimethylpentadienyl.", "molecules": ["Ru(EtCp)(dmpd), (2,4-dimethylpentadienyl)(ethylcyclopentadienyl)ruthenium (DER)", "Hdmpd, 2,4-dimethyl-1,3-pentadiene"], "structure_from": "r²SCAN+rVV10 in our DFT code relaxed it, after a search with a learned potential. In that functional the step's energy is +1.03 eV, where a negative one is downhill. That doesn't show that the step occurs, and the product may have lower forms.", "series": ["Core levels after a step on several surfaces: Ru(EtCp)(dmpd) binds at X–H and loses dmpd as Hdmpd, changing the surface", "Core levels after a step on α-cristobalite SiO₂(101) with 4.9 single silanols per nm²: Ru(EtCp)(dmpd) binds at O–H and loses L as HL, changing which ligand L reacts"], "slab": "The slab was cut from the bulk crystal, with two sheets of tetrahedra. Its lowest layers are held at the bulk's places, and their cut bonds are capped with H. Its top was annealed with the learned potential PET-MAD-S 1.6, and r²SCAN+rVV10 then chose among several forms. Here its cell has 64 O, 32 Si, 24 H, Ru and 7 C in all, on 1.63 nm², which makes 0.61 of the added species per nm².", "definition": "A binding energy is the energy that takes one electron out of that atom's core shell, with the other electrons relaxed and the nuclei held, as in the main line of an X-ray photoelectron spectrum (XPS). It counts from the clean face's vacuum level, with the substrate's own lines held where they are on the clean face, as spectra are aligned in practice. A measured spectrum counts from the sample's Fermi level, and so lies several eV lower, so it's the distances between the lines here, the substrate's included, that compare with one. A shift is this line less the other, so that a positive one is a higher binding energy. Its initial-state part is the change in the depth of the shell's Kohn–Sham level without a hole, and its final-state part is the rest, which is negative where the hole is better screened. Satellites, multiplets and vibrations are left out.", "method": "Plane-wave PAW DFT in VASP 6.6.1, in r²SCAN, HSE06 and PBEsol, all on that one structure, with a cutoff of 450 eV, real-space projectors, Gaussian smearing of 0.05 eV, the Γ point, and the Coulomb kernel cut off across the vacuum. The PAW files are O, Si_GW, H, Ru and C. Each energy is the difference of two self-consistent total energies, with and without the hole (ΔSCF). The hole is spherical and has no spin, and the rest of the core is frozen. The runs have no spin. The electron leaves the slab. Our own classical correction turns the thin slab, with a hole in every cell, into a thick solid with one hole. It treats the hole as a charge in a layered dielectric (after Komsa and Pasquarello, Phys. Rev. Lett. 110, 095505, 2013), whose permittivity is the slab's own answer to a field in r²SCAN. With a hole the bands' fillings are held, with few or no empty bands, so VASP's warnings of too few bands and of their order are expected. The energy is minimised until a step gains under 3 meV, or for at most 16 steps (twice, if those still gain over 30), in PBEsol from the ground state's orbitals, and then in each other functional from the last one's. That aims at the state which grows out of the ground state, though where the hole pulls an empty level down, electrons can drift into it. Charges are Bader's, from critic2, and count the hole's own. They're only a rough guide to a shift, since a hole makes its atom's basin swell, and the border between two atoms of one element moves easily. So a species' gain of Bader electrons overstates what the hole draws from the slab, most of all where its atom is bonded to the surface. A bond here is a distance within about 0.4 Å of the sum of two covalent radii.", "scale": "The calculation gives only differences, so each functional is made to match one measured line of each element, which no shift depends on: Ru 3d5/2 at 280 eV from the Fermi level in ruthenium (as given by the X-Ray Data Booklet), with HSE06 made to match r²SCAN on RuCp2 gas instead; C 1s at 290.84 eV in CH4 gas (as given by Wang and Chong, 2025); O 1s at 539.9 eV in H2O gas (as given by Ozaki et al., 2016); Si 2p3/2 at 107.1 eV in SiH4 gas (our estimate from the 107.3 eV that Ozaki et al., 2016 give for Si 2p, which we take for the doublet's centre). ", "known_errors": "Our lab check was on OH, water and small molecules on oxides, half of them on TiO₂. r²SCAN missed 14 measured shifts between two lines of one element in one sample by 0.30 eV on average, or 11% of their mean size (HSE06 by 0.31 eV and PBEsol by 0.29 eV), and by 1.1 at most, and had the right sign in 14 of the 14 of 0.2 eV or more. It missed 4 distances between lines of unlike elements by 0.34 eV on average, or 0.16% (HSE06 by 0.26 eV and PBEsol by 0.53 eV), and by 0.5 at most. That met our own marks. It had no case like this one, with such a species on this sort of substrate, so these values' errors may be larger. A transition metal's own line in a compound is less sure: r²SCAN missed 6 measured shifts of Ti, Cr, Fe and Co between gases by 0.45 eV on average, or 18% (HSE06 by 0.30 eV). The scale of Ru is set in a metallic crystal, and carries over to other materials less well. On such scales r²SCAN's binding energies of gases were off from measurements by -0.1 to +0.1 eV for Sn, -1.2 to -0.3 eV for Ti, -1.1 to -0.3 eV for Cr, +0.3 to +0.4 eV for Fe and +0.2 to +0.9 eV for Co (at most 0.3%), and no other element was tested. A distance between such a line and another element's has that error too, and shifts between like compounds should be surer. On the molecules by which we chose the PAW files, r²SCAN's shifts differed on average from those of all-electron PySCF, whose whole core relaxes, by 0.34 eV for Ru (5%; 3 molecules; 0.07 eV in the final-state part alone), 0.05 eV for C (1%; 10 molecules; 0.03 eV in the final-state part alone), 0.03 eV for O (2%; 8 molecules; 0.05 eV in the final-state part alone) and 0.18 eV for Si (7%; 6 molecules; 0.11 eV in the final-state part alone). In tests on a few insulators and semiconductors, a line moved by 0.03 eV on average and 0.16 at most with the holes twice as far apart, at the same coverage (21 holes, in PBEsol); by 0.03 eV on average and 0.10 at most with a thicker slab (9 holes, in PBEsol); by 0.01 eV on average and 0.08 at most with a finer k-mesh (15 holes, in PBEsol); by 0.03 eV on average and 0.13 at most with a cutoff of 600 eV and exact projectors (9 holes, in r²SCAN). Between our thin slabs of one compound, the distance of the substrate's own lines from each other varies by up to about 0.4 eV (0.7 in SrTiO₃). No shift of a surface species from a free molecule was checked against measurements, and such a one also has the error of the face's vacuum level. The lines are for this coverage, and include the field of the species in the other cells. In three PBEsol tests outside metals, a quarter of the coverage moved a line by 0.14 to 0.37 eV, or 14 to 27% of the species' change to the vacuum level. A line also depends on its structure: bonds 0.02 Å shorter moved one molecule's Hf 4f by 0.22 eV.", "substrate": {"about": "Its own lines are of a hole on one atom near the clean slab's middle, which is only 4 Å under its outermost atoms, moved by their initial-state shifts to the mean of that element's atoms there.", "binding_energy_eV": {"Si 2p3/2": {"r²SCAN": 108.64, "HSE06": 108.69, "PBEsol": 108.4}, "O 1s": {"r²SCAN": 537.97, "HSE06": 537.95, "PBEsol": 537.94}}, "electronic_permittivity_in_the_slab's_middle_in_r²SCAN": 2.2, "change_of_the_vacuum_level_from_the_clean_face's_in_r²SCAN_eV": -0.47}, "lines": [{"line": "Ru 3d5/2", "atom": "Ru1", "which_is": "Ru in C7H9Ru, bonded to 5 C, and to 2 O of the surface", "atoms_like_it_with_itself": 1, "bond_lengths_ang": {"C": [2.08, 2.08, 2.08, 2.09, 2.14], "surface O": [2.06, 2.31]}, "height_over_the_clean_face's_outermost_heavy_atom_ang": 1.0, "binding_energy_eV": {"r²SCAN": 286.21, "HSE06": 286.27, "PBEsol": 286.06}, "shifts": [{"from": "free Ru(EtCp)(dmpd)'s Ru bonded to 10 C", "eV": {"r²SCAN": 0.6, "HSE06": 0.65, "PBEsol": 0.52}, "initial-state_part_in_r²SCAN_eV": 0.57, "final-state_part_in_r²SCAN_eV": 0.03}], "in_r²SCAN": {"bader_charge_without_and_with_the_hole_e": [0.79, 0.66], "species'_gain_of_bader_electrons_with_the_hole": 0.24, "correction_for_the_hole's_images_already_included_eV": 2.25}}, {"line": "C 1s", "atom": "C2", "which_is": "C in C7H9Ru, bonded to H, 2 C and Ru", "atoms_like_it_with_itself": 4, "bond_lengths_ang": {"H": [1.08], "C": [1.43, 1.44], "Ru": [2.08]}, "height_over_the_clean_face's_outermost_heavy_atom_ang": 1.8, "binding_energy_eV": {"r²SCAN": 290.35, "HSE06": 290.47, "PBEsol": 290.43}, "shifts": [{"from": "free Ru(EtCp)(dmpd)'s C bonded to H, 2 C and Ru (the mean of 4 such atoms, at 289.85 eV in r²SCAN, which lie from 289.78 to 289.94)", "eV": {"r²SCAN": 0.5, "HSE06": 0.54, "PBEsol": 0.45}, "initial-state_part_in_r²SCAN_eV": 0.77, "final-state_part_in_r²SCAN_eV": -0.27}], "in_r²SCAN": {"bader_charge_without_and_with_the_hole_e": [-0.08, -1.17], "species'_gain_of_bader_electrons_with_the_hole": 0.15, "range_of_the_like_atoms'_initial-state_shifts_from_this_one_eV": [-0.03, 0.12], "correction_for_the_hole's_images_already_included_eV": 2.24}}, {"line": "C 1s", "atom": "C3", "which_is": "C in C7H9Ru, bonded to 3 C and Ru", "atoms_like_it_with_itself": 1, "bond_lengths_ang": {"C": [1.43, 1.45, 1.49], "Ru": [2.08]}, "height_over_the_clean_face's_outermost_heavy_atom_ang": 2.6, "binding_energy_eV": {"r²SCAN": 290.61, "HSE06": 290.75, "PBEsol": 290.73}, "shifts": [{"from": "free Ru(EtCp)(dmpd)'s C bonded to 3 C and Ru (the one at 290.13 eV in r²SCAN, 1.42, 1.43, 1.50 and 2.23 Å from its heavy neighbours)", "eV": {"r²SCAN": 0.48, "HSE06": 0.52, "PBEsol": 0.44}, "initial-state_part_in_r²SCAN_eV": 0.76, "final-state_part_in_r²SCAN_eV": -0.28}], "in_r²SCAN": {"bader_charge_without_and_with_the_hole_e": [-0.12, -1.16], "species'_gain_of_bader_electrons_with_the_hole": 0.15, "correction_for_the_hole's_images_already_included_eV": 2.26}}, {"line": "C 1s", "atom": "C4", "which_is": "C in C7H9Ru, bonded to 3 H and C", "atoms_like_it_with_itself": 1, "bond_lengths_ang": {"H": [1.09, 1.09, 1.09], "C": [1.53]}, "height_over_the_clean_face's_outermost_heavy_atom_ang": 1.9, "binding_energy_eV": {"r²SCAN": 290.15, "HSE06": 290.19, "PBEsol": 290.13}, "shifts": [{"from": "free Ru(EtCp)(dmpd)'s C bonded to 3 H and C (the one at 290.23 eV in r²SCAN, 1.52 Å from its heavy neighbour)", "eV": {"r²SCAN": -0.08, "HSE06": -0.05, "PBEsol": -0.12}, "initial-state_part_in_r²SCAN_eV": 0.46, "final-state_part_in_r²SCAN_eV": -0.54}], "in_r²SCAN": {"bader_charge_without_and_with_the_hole_e": [0.0, -1.11], "species'_gain_of_bader_electrons_with_the_hole": 0.06, "correction_for_the_hole's_images_already_included_eV": 2.25}}, {"line": "C 1s", "atom": "C5", "which_is": "C in C7H9Ru, bonded to 2 H and 2 C", "atoms_like_it_with_itself": 1, "bond_lengths_ang": {"H": [1.1, 1.1], "C": [1.49, 1.53]}, "height_over_the_clean_face's_outermost_heavy_atom_ang": 2.9, "binding_energy_eV": {"r²SCAN": 290.64, "HSE06": 290.7, "PBEsol": 290.64}, "shifts": [{"from": "free Ru(EtCp)(dmpd)'s C bonded to 2 H and 2 C", "eV": {"r²SCAN": 0.14, "HSE06": 0.18, "PBEsol": 0.09}, "initial-state_part_in_r²SCAN_eV": 0.57, "final-state_part_in_r²SCAN_eV": -0.43}], "in_r²SCAN": {"bader_charge_without_and_with_the_hole_e": [0.06, -1.1], "species'_gain_of_bader_electrons_with_the_hole": 0.09, "correction_for_the_hole's_images_already_included_eV": 2.31}}, {"line": "O 1s", "atom": "O6", "which_is": "surface O bonded to H and Si, and to Ru of the species", "atoms_like_it_with_itself": 1, "bond_lengths_ang": {"H": [0.96], "Si": [1.66], "species Ru": [2.31]}, "height_over_the_clean_face's_outermost_heavy_atom_ang": 0.0, "binding_energy_eV": {"r²SCAN": 539.21, "HSE06": 539.23, "PBEsol": 539.14}, "shifts": [{"from": "the substrate's own line", "eV": {"r²SCAN": 1.24, "HSE06": 1.28, "PBEsol": 1.2}, "initial-state_part_in_r²SCAN_eV": 1.13, "final-state_part_in_r²SCAN_eV": 0.11}], "in_r²SCAN": {"bader_charge_without_and_with_the_hole_e": [-1.51, -0.92], "correction_for_the_hole's_images_already_included_eV": 2.09}}, {"line": "O 1s", "atom": "O7", "which_is": "surface O bonded to Si, and to Ru of the species", "atoms_like_it_with_itself": 1, "bond_lengths_ang": {"Si": [1.59], "species Ru": [2.06]}, "hydrogen_bonds": ["accepted from O, 2.05 Å from the H"], "height_over_the_clean_face's_outermost_heavy_atom_ang": -0.5, "binding_energy_eV": {"r²SCAN": 535.8, "HSE06": 535.75, "PBEsol": 535.97}, "shifts": [{"from": "the substrate's own line", "eV": {"r²SCAN": -2.17, "HSE06": -2.2, "PBEsol": -1.97}, "initial-state_part_in_r²SCAN_eV": -1.26, "final-state_part_in_r²SCAN_eV": -0.91}], "in_r²SCAN": {"bader_charge_without_and_with_the_hole_e": [-1.46, -0.85], "correction_for_the_hole's_images_already_included_eV": 2.08}}], "agreement_of_the_functionals": {"shifts_whose_sign_they_agree_on": 5, "shifts_whose_sign_they_disagree_on": 0, "other_shifts_within_0.1_eV_of_zero_in_one_or_more": 2, "their_mean_span": "0.11 eV, or 15% of the shifts' mean size"}, "clean_face's_top_atoms'_binding_energies_in_r²SCAN_eV": ["O bonded to H and Si, 0.3 Å deep: 538.52", "O bonded to 2 Si, 1.3 Å deep: 538.13", "O bonded to 2 Si, 1.9 Å deep: 538.04", "O bonded to 2 Si, 2.9 Å deep: 537.98"], "structure": {"about": "In Å, with z along the outward normal. The atoms with lines are numbered, and the rest of the species and the slab's nearest atoms follow.", "cell_ang": [[12.857, 0.0, 0.0], [-2.052, 12.692, 0.0], [0.0, 0.0, 23.0]], "atoms": ["Ru1 0.00 0.00 0.00", "C2 -1.27 -1.42 0.82", "C3 -1.29 -0.23 1.62", "C4 -3.56 0.62 0.86", "C5 -2.45 0.66 1.91", "O6 1.89 0.87 -0.99", "O7 -1.11 0.81 -1.53", "C 0.07 -0.03 2.09", "C 0.90 -1.08 1.61", "C 0.08 -1.93 0.79", "H -2.11 -1.85 0.29", "H -2.87 0.37 2.89", "H -2.08 1.68 2.03", "H -4.00 -0.38 0.78", "H -3.15 0.88 -0.12", "H -4.35 1.32 1.11", "H 0.39 0.81 2.70", "H 1.95 -1.21 1.80", "H 0.43 -2.78 0.23", "H 2.58 0.34 -0.57", "Si -1.45 -0.03 -2.83", "Si 2.27 1.53 -2.46", "H -1.46 2.79 -1.13", "O 0.96 2.37 -2.84", "O -0.98 0.91 -4.10", "O 2.54 -2.70 -1.27", "O 2.53 0.36 -3.54", "O -0.65 -1.44 -2.92", "O 3.56 2.50 -2.34", "O -3.00 -0.49 -3.05", "H -4.03 3.62 -0.99", "Si -0.20 2.32 -3.98", "O -1.72 3.73 -1.09", "O -4.38 1.67 -2.94", "O -1.85 -3.78 -2.32", "H 3.47 -2.68 -1.01", "O 0.68 -3.64 -2.95", "O -4.95 3.68 -1.30", "O -1.22 3.54 -3.68", "O -5.53 -0.69 -2.34", "Si -4.47 0.10 -3.29", "Si 2.25 -3.32 -2.75"]}, "run_times": ["the ground state of a slab in VASP, in PBEsol and then r²SCAN and then HSE06, with its answer to a field (128 atoms): 1,393 s on 16 vCPUs (AMD EPYC).", "a core hole of a slab in VASP, in PBEsol and then r²SCAN and then HSE06, 7 runs (128 atoms): 760 to 1,145 s each on 16 vCPUs (AMD EPYC)."]}